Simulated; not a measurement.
{"formula": "NaCoMnCl6", "space_group": "C2/c", "property": "Bader charges", "method": {"name": "r²SCAN+U (U = 2.3 eV on Co and 1.7 eV on Mn), with Bader's analysis of the density", "program": "our DFT code", "known_error": "In our tests on over 100 crystals, our DFT code's and VASP's mean charges of an element differed by 0.01 e in the median, and by about 0.3 e at most, in perchlorates, where our DFT code's match a calculation with all the electrons."}, "notes": ["Sites are numbered by element in the order of the structure's list, and are given only where an element's atoms differ by 0.05 e or more.", "A Bader charge is not an oxidation state: in a salt it's usually smaller, and in an alloy it also counts how the atoms share the space.", "Our own script averages the atoms' charges, and gives any maximum of the density on a bond between two like atoms of a non-metal or metalloid to those atoms.", "The remaining notes are on the crystal's structure and ground state.", "In our tests on five chlorides and bromides, the gap in r²SCAN with a U was up to 1.5 eV too narrow.", "r²SCAN+U can choose the wrong magnetic order, or give one to a crystal that really has none."], "caution": "The crystal's structure or ground state is in some doubt; see the notes after the results.", "values": {"mean_charges_e": {"Na": 0.9, "Co": 1.29, "Mn": 1.62, "Cl": -0.63}, "charges_of_unlike_sites_e": {"Cl1": -0.6, "Cl2": -0.6, "Cl3": -0.7}, "mean_basin_volumes_Å3": {"Na": 9.7, "Co": 10.6, "Mn": 9.6, "Cl": 29.7}}, "structure": {"cell": {"a": 6.445, "b": 10.575, "c": 12.248, "beta": 91.97}, "sites": [["Na", "4a", 0, 0, 0], ["Co", "4e", 0, 0.3188, 0.25], ["Mn", "4e", 0, 0.6614, 0.25], ["Cl", "8f", 0.1352, 0.4998, 0.8607], ["Cl", "8f", 0.1731, 0.1869, 0.8564], ["Cl", "8f", 0.1758, 0.1732, 0.3672]], "relaxed_in": "r²SCAN+U (U = 2.3 eV on Co and 1.7 eV on Mn)", "starting_structure": "a calculated one from the Alexandria database"}, "ground_state": {"method": "r²SCAN+U", "program": "our DFT code", "energy_above_hull_meV_per_atom": 12, "magnetic_order": "ferrimagnetic", "kind_of_order_is_decided_in_this_method": false}, "notes_on_the_results": {"notes": ["The remaining notes are on the crystal's structure and ground state.", "The crystal's relaxation began in space group P-31c with 18 atoms in the primitive cell, and didn't keep that symmetry.", "The magnetic order is undecided, since the lowest states are too close to rank with confidence."]}, "run_times": {"this_property": ["Our DFT code, r²SCAN+U single point with Bader charges (36 atoms, 54 k-points, spin-polarised): 8.5 min on 16 vCPUs (Intel Xeon)."]}}